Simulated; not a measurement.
{"formula": "Y2ScSe3", "space_group": "Immm", "property": "plasma frequency and Fermi velocity", "method": {"name": "r²SCAN", "program": "The DFT code and BoltzTraP2 26.3.1", "known_error": "In our tests on 28 metals, its plasma frequencies missed the measured ones by 13% in the median and were mostly too high, most of all in the magnets Fe and FeSn, at 1.7 and 2.6 times the measured."}, "notes": ["BoltzTraP2 interpolated the bands from 639 irreducible k-points. The sums over the Fermi surface are at 300 K, without spin–orbit coupling. The plasma frequency is Drude's, unscreened. All electrons are taken to have one mean free path λ, which isn't calculated. Correlations that make electrons heavier are left out."], "values": {"plasma_frequency_eV": 5.56, "rms_fermi_velocity_1e5_m_per_s": 6.95, "resistivity_times_mean_free_path_1e-16_ohm_m2": 11.7, "lowest_plasma_frequency_eV": 5.08, "highest_plasma_frequency_eV": 5.95, "resistivity_times_mean_free_path_along_best_axis_1e-16_ohm_m2": 10.5, "resistivity_times_mean_free_path_along_worst_axis_1e-16_ohm_m2": 13.6}, "structure": {"cell": {"a": 4.002, "b": 5.676, "c": 12.024}, "sites": [["Y", "4i", 0, 0, 0.3295], ["Sc", "2a", 0, 0, 0], ["Se", "2d", 0.5, 0, 0.5], ["Se", "4j", 0.5, 0, 0.1578]], "relaxed_in": "r²SCAN", "starting_structure": "a calculated one from the Alexandria database"}, "ground_state": {"method": "r²SCAN", "program": "dft", "energy_above_hull_meV_per_atom": 26, "magnetic_order": "none"}, "notes_on_the_results": {"notes": ["The plasma frequency is 5.95 eV along b, 5.62 along a and 5.08 along c, with a root mean square of 5.56. On their own k-mesh, these sums have 0.56 states per eV and atom at the Fermi level.", "The resistivity times λ is 10.5 × 10⁻¹⁶ Ω m² along b, 11.4 along a and 13.6 along c, with a harmonic mean of 11.7."]}, "run_times": {"this_property": ["r²SCAN single point with band energies (6 atoms, 320 k-points, bands at 98 k-points): 17 s on 4 vCPUs (AMD EPYC).", "r²SCAN single point with band energies, 4 runs (6 atoms, 320 k-points): from 9 s (bands at 249 k-points) to 11 s (bands at 639 k-points) on 16 vCPUs (AMD EPYC), summing to 41 s.", "BoltzTraP2, band interpolation and Boltzmann transport, 3 runs (6 atoms, 7 bands): from 13 s (98 irreducible k-points) to 17 s (639 irreducible k-points) on 4 vCPUs (AMD EPYC), summing to 47 s.", "Together these used 15 vCPU-minutes."]}}